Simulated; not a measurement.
{"formula": "Pb3PoO4Br2", "space_group": "Amm2", "property": "spin–orbit splittings at the band edges", "method": {"name": "r²SCAN with spin–orbit coupling", "program": "dft", "known_error": "In our tests on 11 semiconductors with no atom heavier than tellurium, r²SCAN's split-off energies were typically 5% under the measured ones (in Carrier and Wei, arXiv:cond-mat/0403409), while its gaps are usually too narrow, and its spin splittings have had only one test against measurement (Sakano et al., arXiv:1205.3005)."}, "notes": ["The bands, and so the gap, were made self-consistent with spin–orbit coupling, with no atom moved.", "Coordinates of k are in the reciprocal axes of the conventional cell.", "The remaining notes are on the crystal's structure and ground state.", "Nearly all the compounds of Po from which the hull is built are copies of like elements' compounds, so a missing competing phase is likelier than usual.", "Without spin–orbit coupling, the gap in r²SCAN of a compound of Pb, Bi or Po can be far wider than the real one, as it is in PbTe and Bi₂Te₃.", "With spin–orbit coupling a gap in r²SCAN is usually too narrow, so it needn't be nearer the real one than the gap without."], "values": {"r²SCAN_gap_without_the_coupling_eV": 2.09, "r²SCAN_gap_with_the_coupling_eV": 1.8, "valence_top_at": "near k = (0.5, 0.54, 0.01)", "conduction_bottom_at": "near k = (0.03, 0, 0)", "valence_spin_splitting_meV": 2, "conduction_spin_splitting_meV": 57, "conduction_spin_splitting_coefficient_α_eV_Å": 0.83}, "structure": {"cell": {"a": 5.688, "b": 5.689, "c": 13.05}, "sites": [["Pb", "2a", 0, 0, 0], ["Pb", "2a", 0, 0, 0.2988], ["Pb", "2b", 0.5, 0, 0.5007], ["Po", "2b", 0.5, 0, 0.8272], ["O", "8f", 0.2631, 0.2363, 0.8987], ["Br", "2a", 0, 0, 0.6572], ["Br", "2b", 0.5, 0, 0.1633]], "relaxed_in": "r²SCAN", "starting_structure": "a guess, made by putting other elements into another crystal's structure, with its cell estimated from like compounds, by learned potentials and a fit to DFT's volumes"}, "ground_state": {"method": "r²SCAN", "program": "dft", "energy_above_hull_meV_per_atom": 0, "magnetic_order": "none"}, "notes_on_the_results": {"notes": ["Without the coupling, neither edge is a threefold level that lies clear of the other bands, so no split-off energy is given.", "Spins at the valence edge: the band's two branches lie 2.2 meV apart. The edge is a valley away from the k-points at which time reversal makes them meet, so it has no linear coefficient.", "Spins at the conduction edge: the band's two branches lie 57 meV apart. The edge lies 0.035 Å⁻¹ from Γ, where time reversal makes them meet, and 15 meV lower than the band there. Near Γ they part by 2αk, with a linear coefficient α of 0.83 eV Å along [1 0 0], 0.69 along [0 1 0], and next to nothing at right angles to both. The spins circle round the point at right angles to k, in Rashba's pattern. Their component along any one axis makes up at most 58% of their squared length, with each direction of k weighted by its splitting squared. Rashba's pattern makes up 99% of the spins' squared length, with the same weights."]}, "run_times": {"this_property": ["r²SCAN+SOC single point with band energies (10 atoms, 48 k-points, with a search for the band edges over many further k-points): 4.4 min on 16 vCPUs (Intel Xeon)."]}}